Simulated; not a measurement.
{"formula": "VRhPd", "space_group": "I4mm", "property": "orbital make-up of the electronic states", "method": {"name": "r²SCAN, with Löwdin's projections of the states", "program": "our DFT code", "known_error": "In our tests on 61 crystals, our DFT code and VASP agreed within 0.05 eV on a centre and 1 point on a share nine times in ten, but another choice of orbitals often changes a share by 10 to 60% of itself, and typically moves a centre by 0.1 eV, or by 0.3 for an early metal's d and 0.7 for a metal's p."}, "notes": ["Our DFT code projects the states on free atoms' orbitals, made orthogonal by Löwdin's method, and our own script averages over energy, so counts and shares are approximate.", "A shell's centre is the mean energy of the middle 80% of its filled states, over all its element's atoms, and its marks are the means around their 10% and 90% points. Its count includes its share of the bonds, so a formally empty shell has one too.", "Energies are from the Fermi level, and states are counted down to −12 eV, or −17 for V 3d. A shell may have gaps between its marks, so its centre is a mean and needn't be a level. Weight in a distant band can pull a mark far out, and the centre too.", "Densities of states are of both spins, and are converged to about 5%, except beside narrow peaks and in dips. Those at the Fermi level are averaged over about 0.1 eV, so beside a steep edge they take in its tail.", "The rest of the states lies in shells that aren't named, such as most elements' outer s, or in no orbital, as between the atoms. Most metals' empty p shells aren't projected on, so their neighbours' counts and shares take in part of that weight.", "The remaining notes are on the crystal's structure and ground state.", "A non-collinear magnetic order, of which none was calculated, may be lower.", "r²SCAN can give a metal moments that are too large, or that the real one lacks, and can choose the wrong order."], "caution": "The crystal's structure or ground state is in some doubt; see the notes after the results.", "values": {"filled_shells": {"V 3d": {"electrons_per_atom": 3.8, "centre_eV": -2.24, "lower_mark_eV": -4.7, "upper_mark_eV": -0.4}, "Rh 4d": {"electrons_per_atom": 8.3, "centre_eV": -2.96, "lower_mark_eV": -5.0, "upper_mark_eV": -1.0}, "Pd 4d": {"electrons_per_atom": 9.2, "centre_eV": -3.46, "lower_mark_eV": -5.2, "upper_mark_eV": -1.4}}, "states_at_the_fermi_level_per_eV_per_atom": 0.72, "mean_states_per_eV_per_atom_in_ranges_from_the_fermi_level": {"−1.5 to 0 eV": 1.03, "−0.3 to 0 eV": 0.74, "0 to 0.3 eV": 0.86, "0 to 1.5 eV": 1.01}, "shares_at_the_fermi_level_percent": {"V 3d": 51, "Rh 4d": 24, "Pd 4d": 13, "the rest": 12}, "states_at_the_fermi_level_per_eV_per_atom_of_its_element": {"V 3d": 1.1, "Rh 4d": 0.51, "Pd 4d": 0.28}}, "structure": {"cell": {"a": 2.752, "c": 11.119}, "sites": [["V", "2a", 0, 0, 0], ["Rh", "2a", 0, 0, 0.3525], ["Pd", "2a", 0, 0, 0.6661]], "relaxed_in": "r²SCAN", "starting_structure": "a calculated one from the Alexandria database"}, "ground_state": {"method": "r²SCAN", "program": "our DFT code", "energy_above_hull_meV_per_atom": 67, "magnetic_order": "antiferromagnetic"}, "notes_on_the_results": {"notes": ["Within 1.5 eV of the Fermi level the density of states, per eV and atom and averaged over about 0.1 eV, is highest (1.58) at the lower end of that range. Within 1.5 eV of the Fermi level it is lowest (0.68) at −0.35 eV.", "The remaining notes are on the crystal's structure and ground state.", "In its magnetic order, a distortion strains the crystal by up to 0.2% and shifts atoms by up to 0.02 Å, which is averaged out in the structure that is given."]}, "run_times": {"this_property": ["Our DFT code, r²SCAN single point with density of states (12 atoms, 500 k-points, 2,916-point k-mesh for the density of states, spin-polarised): 3.0 min on 16 vCPUs (Intel Xeon)."]}}